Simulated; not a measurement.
{"formula": "PrPtAl", "space_group": "Pnma", "property": "electric field gradients and quadrupole couplings", "method": {"name": "r²SCAN", "program": "our DFT code", "known_error": "These runs use's own PAW data, which differ from the ground state's."}, "notes": ["The gradients are for atoms at rest. Vzz is the tensor's principal value of largest size. A coupling is the size of eQVzz/h, for the isotope's tabulated quadrupole moment Q (Stone, IAEA, INDC(NDS)-0833, 2021).", "Spin–orbit coupling is left out, which can move the gradients at and beside Pt. In our tests it moved some heavy elements' by next to nothing, and Bi's in Bi₂Se₃ by over half.", "We haven't compared a gradient at Pt with measurement, so the known error doesn't cover it.", "In our tests on five metals of lanthanides with 4f in the core, each relaxed in both codes, our DFT code's and VASP's gradients at atoms other than the lanthanide and Pt differed by up to a quarter, and small ones and their asymmetries by more.", "Any hyperfine field from the 4f moments of Pr is left out.", "The remaining notes are on the crystal's structure and ground state.", "Pr is calculated as trivalent, with its 4f electrons held in the core, so their moment and levels are left out. Its PAW file is pslibrary's, regenerated with an added f projector that was set by agreement with VASP.", "The ground state's values with spin–orbit coupling are our DFT code's without it, plus the changes that VASP finds in r²SCAN, since our DFT code can't add it with our PAW files that hold 4f electrons in the core."], "caution": "Some of these results are doubtful; see the notes after them.", "structure": {"cell": {"a": 7.227, "b": 4.519, "c": 7.821}, "sites": [["Pr", "4c", 0.031, 0.25, 0.1803], ["Pt", "4c", 0.2864, 0.25, 0.8873], ["Al", "4c", 0.1428, 0.25, 0.5669]], "relaxed_in": "r²SCAN", "starting_structure": "a calculated one from the Materials Project"}, "values": {"sites": {"Pr": {"Vzz_1e21_V_per_m2": null}, "Pt": {"Vzz_1e21_V_per_m2": 31.9, "asymmetry": 0.23, "Vzz_axis": "at 51° to its shortest bond (to Al)"}, "Al": {"Vzz_1e21_V_per_m2": -1.04, "asymmetry": 0.06, "isotope": "27Al", "quadrupole_coupling_size_MHz": 3.7, "highest_NQR_line_MHz": 1.11}}}, "ground_state": {"method": "r²SCAN", "program": "our DFT code", "energy_above_hull_meV_per_atom": 0, "magnetic_order_without_4f_moments": "none"}, "notes_on_the_results": {"notes": ["In 10²¹ V/m², Vzz comes out as +9.97 (asymmetry 0.05) at Pr. That isn't given as a value, since the 4f electrons are frozen as a round shell, which leaves out their own gradient.", "By Löwdin's projections in our DFT code, Pt's d orbitals hold 9.00 electrons, and dxy + dx²−y² − (dxz + dyz)/2 − dz² is −0.01, with z along the axis of Vzz. These counts move charge from anions to cations, so they compare only between sites with like neighbours, and to about 0.03 electron. A positive imbalance makes Vzz more positive, but uneven p orbitals, which aren't counted, often outweigh it.", "The gradient at Pt is what is left of large parts that cancel.", "At Al, a coarser mesh of k-points may change the gradient by up to a quarter, or by 0.04 × 10²¹ V/m² where it is small.", "The remaining notes are on the crystal's structure and ground state.", "Learned potentials relaxed some other structures of this formula and put them higher, and DFT didn't calculate them, so one may still be lower."]}, "run_times": {"this_property": ["Our DFT code, r²SCAN single point with electric field gradients (12 atoms, 672 k-points): 85 s on 4 vCPUs (Intel Xeon).", "Our DFT code, r²SCAN single point with electric field gradients on a coarser k-mesh as a check (12 atoms, 350 k-points): 68 s on 4 vCPUs (Intel Xeon).", "Our DFT code, r²SCAN single point (12 atoms, 360 k-points): 11 s on 16 vCPUs (AMD EPYC).", "Together these used 13 vCPU-minutes."]}}